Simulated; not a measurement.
{"formula": "Ag2BeSiS4", "space_group": "I-4", "property": "phonon spectrum", "method": {"name": "harmonic phonons by finite displacements in r²SCAN", "program": "The DFT code for the forces and phonopy 4.13 for the dynamical matrices, with our own scripts for the force constants, their interpolation and the sums", "known_error": "In our tests of r²SCAN on insulators without moments, the highest optical frequency at Γ, without any longitudinal shift, was typically 1.3% from the measured one (91 crystals) and the entropy at 298 K 1.2% (62), with nine in ten within about 6 and 4%, but one soft polar mode was 30% too low. Those tests had phonopy's usual interpolation, and not this one, which hasn't been tested against measurement. It's least sure for the softest sound waves, which it can make too stiff or too soft, and so for the displacements, above all in layers, chains or molecules."}, "notes": ["The force constants are from frozen waves at 4 distinct wavevectors, on a superlattice that is at least 11 Å across.", "The LO–TO splitting is from Born charges and ε∞ found by perturbation theory with r²SCAN.", "The optical frequencies at Γ are without the shift of the longitudinal modes.", "The sums over the modes are given whether or not the crystal survives to each temperature, and leave out anharmonicity and thermal expansion.", "An instability between the calculated wavevectors could be missed, as could a weak one to a uniform strain.", "The Debye temperature is that of a Debye spectrum with the same mean frequency, and can lie far from the usual one, which rests on the sound waves.", "Wavevectors q are in the reciprocal axes of the conventional cell.", "The remaining notes are on the crystal's structure and ground state.", "r²SCAN puts Cu's and Ag's filled d levels too high, so such a compound's gap is typically 0.6 to 1.1 eV too narrow, and can close."], "structure": {"cell": {"a": 5.63, "c": 9.646}, "sites": [["Ag", "2a", 0, 0, 0], ["Ag", "2c", 0, 0.5, 0.25], ["Be", "2b", 0, 0, 0.5], ["Si", "2d", 0, 0.5, 0.75], ["S", "8g", 0.1858, 0.25, 0.6232]], "relaxed_in": "r²SCAN", "starting_structure": "a calculated one from the Alexandria database"}, "values": {"has_imaginary_modes": false, "highest_frequency_cm-1": 569, "optical_frequencies_at_gamma_cm-1": [39, 39, 57, 86, 127, 127, 218, 218, 250, 251, 265, 265, 287, 289, 400, 473, 487, 487, 496, 522, 522], "highest_longitudinal_frequency_at_gamma_cm-1": 569, "frequencies_at_zone_boundary_cm-1": {"q = (1/2, 0, 1/2)": [36, 45, 56, 62, 68, 76, 124, 146, 186, 194, 200, 218, 230, 255, 264, 288, 305, 385, 475, 485, 503, 515, 527, 558], "q = (0, 0, 1)": [40, 40, 55, 56, 62, 62, 166, 166, 188, 211, 211, 227, 231, 231, 235, 248, 318, 371, 483, 483, 515, 527, 550, 550], "q = (1/2, 1/2, 0)": [45, 47, 53, 55, 55, 57, 150, 151, 182, 200, 207, 222, 224, 230, 273, 276, 327, 382, 476, 490, 518, 523, 530, 534]}, "dispersion_cm-1": {"(ζ, 0, 0)": {"ζ = 0": [0, 0, 0, 39, 39, 57, 86, 127, 133, 218, 220, 250, 251, 265, 267, 287, 289, 400, 473, 487, 496, 499, 522, 569], "ζ = 1/4*": [31, 37, 40, 51, 58, 68, 107, 134, 135, 204, 212, 230, 256, 257, 271, 289, 298, 396, 472, 487, 498, 503, 524, 566], "ζ = 1/2*": [44, 46, 53, 62, 68, 77, 142, 149, 158, 188, 204, 211, 246, 258, 265, 281, 310, 384, 477, 486, 504, 514, 525, 559], "ζ = 3/4*": [42, 50, 54, 58, 64, 67, 151, 166, 180, 198, 209, 216, 236, 243, 254, 261, 317, 373, 484, 488, 507, 520, 540, 553], "ζ = 1": [40, 40, 55, 56, 62, 62, 166, 166, 188, 211, 211, 227, 231, 231, 235, 248, 318, 371, 483, 483, 515, 527, 550, 550]}, "(ζ, ζ, 0)": {"ζ = 0": [0, 0, 0, 39, 39, 57, 86, 127, 133, 218, 220, 250, 251, 265, 267, 287, 289, 400, 473, 487, 496, 499, 522, 569], "ζ = 1/8*": [24, 25, 41, 43, 52, 61, 98, 131, 133, 211, 214, 242, 247, 264, 269, 290, 295, 398, 472, 488, 497, 501, 524, 566], "ζ = 1/4*": [37, 40, 46, 47, 68, 75, 127, 138, 145, 200, 206, 225, 239, 257, 270, 290, 308, 393, 473, 488, 502, 506, 528, 557], "ζ = 3/8*": [46, 47, 49, 49, 64, 66, 144, 149, 171, 200, 205, 212, 231, 243, 270, 284, 321, 386, 476, 489, 512, 515, 530, 543], "ζ = 1/2": [45, 47, 53, 55, 55, 57, 150, 151, 182, 200, 207, 222, 224, 230, 273, 276, 327, 382, 476, 490, 518, 523, 530, 534]}, "(0, 0, ζ)": {"ζ = 0": [0, 0, 0, 39, 39, 57, 88, 127, 127, 218, 218, 250, 264, 265, 265, 287, 289, 400, 487, 487, 493, 522, 522, 537], "ζ = 1/4*": [19, 19, 36, 43, 43, 57, 96, 131, 131, 217, 217, 248, 259, 261, 261, 282, 296, 395, 486, 486, 497, 527, 527, 536], "ζ = 1/2*": [31, 31, 52, 52, 52, 57, 126, 142, 142, 216, 216, 242, 250, 252, 252, 270, 306, 385, 484, 484, 504, 532, 537, 537], "ζ = 3/4*": [37, 37, 55, 56, 59, 59, 157, 157, 165, 213, 213, 236, 239, 239, 242, 253, 315, 375, 483, 483, 511, 529, 546, 546], "ζ = 1": [40, 40, 55, 56, 62, 62, 166, 166, 188, 211, 211, 227, 231, 231, 235, 248, 318, 371, 483, 483, 515, 527, 550, 550]}}, "density_of_states": {"bin_width_cm-1": 40, "percent_of_modes": [2, 23, 1, 8, 7, 13, 10, 6, 1, 4, 0, 3, 13, 8, 0]}, "mean_frequency_cm-1": 258, "mean_frequency_by_element_cm-1": {"Ag": 71, "Be": 460, "Si": 385, "S": 270}, "debye_temperature_of_the_mean_frequency_K": 495, "widest_gap_cm-1": 72, "branch_groups": [{"branches": 6, "range_cm-1": [0, 79], "kinetic_energy_percent": {"Ag": 88, "S": 11}}, {"branches": 11, "range_cm-1": [86, 327], "kinetic_energy_percent": {"S": 79}}, {"branches": 1, "range_cm-1": [371, 400], "kinetic_energy_percent": {"S": 94}}, {"branches": 6, "range_cm-1": [472, 569], "kinetic_energy_percent": {"Be": 41, "Si": 30, "S": 29}}], "zero_point_energy_meV_per_atom": 48.0, "vibrational_free_energy_meV_per_atom": {"50 K": 47, "100 K": 43, "200 K": 26, "298 K": 1, "600 K": -118, "1000 K": -332}, "vibrational_entropy_J_per_K_mol_atoms": {"50 K": 4.6, "100 K": 10.7, "200 K": 21.1, "298 K": 29.0, "600 K": 45.0, "1000 K": 57.4}, "isochoric_heat_capacity_J_per_K_mol_atoms": {"50 K": 6.4, "100 K": 11.7, "200 K": 18.2, "298 K": 21.2, "600 K": 23.9, "1000 K": 24.5}, "isochoric_specific_heat_at_298_K_J_per_g_K": 0.445, "mean_on_site_force_constant_N_per_m": {"Ag": 47, "Be": 120, "Si": 291, "S": 166}, "rms_displacement_along_one_axis_at_298_K_Å": {"Ag": 0.153, "Be": 0.106, "Si": 0.088, "S": 0.102}, "rms_displacement_along_one_axis_at_0_K_Å": {"Ag": 0.053, "Be": 0.07, "Si": 0.048, "S": 0.051}, "rms_displacement_by_axis_at_298_K_Å": {"Ag": {"c": 0.165, "perpendicular to c": 0.147}, "Be": {"c": 0.107, "perpendicular to c": 0.105}, "Si": {"c": 0.089, "perpendicular to c": 0.087}, "S": {"c": 0.11, "perpendicular to c": 0.098}}}, "ground_state": {"method": "r²SCAN", "program": "dft", "energy_above_hull_meV_per_atom": 0, "magnetic_order": "none"}, "notes_on_the_results": {"notes": ["For the interpolation, each force constant, apart from the dipoles' part, which is summed by Ewald's method, is shared among its pair's periodic images, with weights that fall as the seventh power of their distance, and the shares are then adjusted to meet Born and Huang's conditions of rotational invariance and zero stress. That leaves the modes at the superlattice's own wavevectors as they were calculated.", "The zone's boundary is listed only where a wave doubles the cell. The softest mode there has 79% of its kinetic energy on Ag and 18% on S. Ag moves furthest.", "The dispersion's lines are in the reciprocal axes of the conventional cell, and run from Γ up to the wave that doubles the primitive cell. A point with * is interpolated, which is least sure for the lowest branches, and can make a real mode imaginary, or an imaginary one real. At ζ = 0 the longitudinal modes have their shift for that direction."]}, "run_times": {"this_property": ["r²SCAN single point, 15 runs (8 atoms, 128 k-points): 10 to 24 s each on 4 vCPUs (AMD EPYC), summing to 4.5 min.", "r²SCAN single point, 44 runs (16 atoms, 64 k-points): 10 to 16 s each on 16 vCPUs, summing to 9.0 min.", "r²SCAN DFPT permittivity and Born charges with their ground state (8 atoms, 5×5×5 k-mesh, further k-points of its own for the field's response): 11 s on 16 vCPUs (AMD EPYC).", "phonopy, phonon spectrum and thermal properties from given force constants (8 atoms): 3 s on 4 vCPUs (AMD EPYC).", "phonopy, phonon spectrum and thermal properties from given force constants (8 atoms): 13 s on 1 vCPU (Intel Xeon).", "phonopy, phonon density of states from given force constants (8 atoms): 5 s on 1 vCPU (Intel Xeon).", "phonopy, phonon dispersion from given force constants (8 atoms): 1 s on 1 vCPU (Intel Xeon).", "Together these used 2.7 vCPU-hours."]}}